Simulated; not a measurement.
{"step": "Ru(C6H6)(chd)* → Ru(chd)* + C6H6*", "abbreviations": {"chd": "1,3-cyclohexadiene, C6H8", "C6H6": "benzene, C6H6"}, "face": "RuAl(110)", "about": "Part of a network of reactions for the thermal atomic layer deposition of RuAl on itself. The slab was cut from the crystal at rev-vdW-DF2's lattice (a = 2.993 Å), and is 6.3 Å thick, with its lowest 50% of atoms held and Al and Ru outermost. In rev-vdW-DF2 its surface energy is 42% above that of the lowest face that was tried, (100), at chemical potentials midway between those of the film's equilibria with its two neighbouring solids. In rev-vdW-DF2's tests of this slab with Cl, CO and an adatom, a finer k-mesh than the energies' moved an energy of adsorption by up to 0.007 eV (0.4%), a wider cell (where the site was the same) by 0.01 eV (0.6%), and more held layers by 0.05 eV (2.7%), where the percentages are of those energies' mean size. The clean slab has no moment in rev-vdW-DF2, but r²SCAN+rVV10 has a magnetic state that is 1 meV an atom lower, which isn't used.", "method": "Plane-wave PAW DFT in our DFT code. rev-vdW-DF2 made the structures and vibrations, from starts that learned potentials proposed, and r²SCAN+rVV10, optB88-vdW and RPBE are single points on those structures. optB88-vdW is close kin to rev-vdW-DF2, so their agreement shows little, and RPBE has no dispersion, so it binds large fragments too weakly. A star marks what is adsorbed. Each fragment is alone in its cell on a clean face, where a film that grows is crowded and rough. Energies are electronic, with no zero-point energy unless they say so. The slab is Al56Ru56, with its lowest 56 atoms held, in a cell of 1.77 nm² by 27.5 Å, with a dipole correction. Its k-mesh is 2×2 shifted for structures and 3×3 shifted for energies, which are extrapolated from a Gaussian smearing of 0.2 eV. Each energy had a search for lower electronic states. rev-vdW-DF2's also tested for a magnet, and the other methods have spin only where it found one. Wavenumbers are with the slab held still, so by the reduced mass the stretch of a bond to one of its atoms is too low, by up to about half where that atom is much the lighter. Reactants and products are each at their lowest found, and apart, from runs that aren't among those timed here. For a metal complex that any cycle doses, a whole silane, H2, O2, O3 and N2O, that is only among the forms in which it lands from the gas. Free molecules and solids were relaxed in rev-vdW-DF2 too, in cells and meshes of their own, and each method has one cutoff for them and the slab. Atoms count as bonded within 1.22 times the sum of their covalent radii plus 0.1 Å, and hollows of different stacking aren't told apart.", "search": "The learned potential PET-MAD began 32 scans, and refined the lowest, which it also tried at 24 other places. Another learned potential climbed from 32 copies of the lowest tops. DFT tried 4 of the lowest paths, and a lower one may exist. Moves between sites and conformers are taken to be faster than the step. One calculator jumped between all these structures, which is the likely cause of any warning on its trajectory's energy.", "known_errors": ["Against 15 barriers of small molecules on Ru, Rh, Ir and NiAl, derived from measurements (three are those of functionals that match molecular beams, one of them RPBE), the mean absolute error was 0.41 eV (46% of the mean size) in rev-vdW-DF2, 0.50 (55%) in r²SCAN+rVV10, 0.35 (39%) in optB88-vdW and 0.16 (18%) in RPBE. On average rev-vdW-DF2 put the 7 from the gas 0.56 eV (77%) too low, the 5 splittings on the surface 0.29 eV (31%) too low and the 3 recombinations 0.28 eV (22%) too high. In rev-vdW-DF2, 29 differences between them of over 0.2 eV (0.87 on average) were 58% off, and 86% had the right sign. So rev-vdW-DF2 missed our pass mark (0.2 eV and 25%, with differences under 50% off and 85% right in sign). RPBE met it. Trends between faces are barely tested. No measured case had a halogen, a precursor or a large ligand, or was on Mo or a silicide.", "In all 26 whole reactions that were checked against tabulated enthalpies (of metal halides, carbonyls and RuO₄), all four methods put the way from the gaseous precursor to the film too far uphill, by a mean 1.6 to 1.9 eV a molecule (47% to 57% of the mean size). Their spread doesn't show this error, and how it's shared among the steps is unknown.", "A random 162 steps were searched again on PET-MAD alone, about three times as hard and from another seed. In rev-vdW-DF2 its top was over 0.1 eV lower (about 14% of a typical barrier) in 24, and that much higher in 11. Only 10 of the lower ones were converged saddles that lead to the products, and those were at most 0.5 eV lower.", "As a test of the program alone, VASP made r²SCAN+rVV10 single points on the same structures for 1099 steps of smaller fragments without spin. Its barriers differed from our DFT code's by a mean 0.004 eV (0.6% of their mean size), and by at most 0.03."], "outcome": "On the lowest proposed path DFT couldn't converge this step's saddle, so the barrier is only an estimate, which may be too high or too low. The top is no stationary point: DFT relaxed it with its reacting coordinates held where PET-MAD's path was highest, and with springs on any other bond within the adsorbate that was about to part. Its distances from the slab were held too, as a first relaxation slid away from that point or was otherwise unsound. ", "reaction_energy_eV": {"rev-vdW-DF2": -2.16, "r²SCAN+rVV10": -2.44, "optB88-vdW": -2.08, "RPBE": -1.51, "range": "0.93 eV, 45% of their mean size (0.36 eV without RPBE)", "signs": "agree"}, "in_rev-vdW-DF2": {"apart": {"Ru(C6H6)(chd)*": "C to 1 Ru (×4)", "Ru(chd)*": "Ru to 2 Al and 2 Ru", "C6H6*": "C to 1 Al and 1 Ru (×4); C to 1 Ru (×2)"}, "at_the_top": {"bonds_to_the_slab_Å": {"C16–Ru(s)": [2.12], "C18–Ru(s)": [2.34], "C18–Al(s)": [2.47], "C20–Ru(s)": [2.36], "C20–Al(s)": [2.41], "C22–Ru(s)": [2.13], "C24–Ru(s)": [2.47], "C26–Ru(s)": [2.35], "C26–Al(s)": [2.46]}, "own_bonds_Å": {"Ru1–C2": 2.15, "Ru1–C4": 2.12, "C2–C4": 1.42, "Ru1–C6": 2.06, "C4–C6": 1.46, "C6–C8": 1.52, "C8–C11": 1.54, "Ru1–C14": 2.06, "C2–C14": 1.46, "C11–C14": 1.51, "C16–C18": 1.43, "C18–C20": 1.49, "C20–C22": 1.43, "Ru1–C24": 2.17, "C22–C24": 1.43, "Ru1–H25": 1.82, "C24–H25": 1.18, "C16–C26": 1.43, "C24–C26": 1.49}, "bader_charge_e": -0.72, "bader_charges_e": {"Ru1": 0.44, "C2": -0.1, "C4": -0.11, "C6": -0.07, "C8": 0.04, "C11": 0.04, "C14": -0.08, "C16": -0.08, "C18": -0.22, "C20": -0.25, "C22": -0.1, "C24": -0.29, "C26": -0.24}, "work_function_eV": {"clean": 4.91, "with_it": 4.17}, "d_band_centre_of_the_bonded_atoms_when_clean_eV": -0.83, "largest_move_of_a_slab_atom_Å": 0.24, "wavenumbers_cm-1": "19 38 48 74 99 101 116 128 140 194 232 266 269 334 372 392 442 455 500 506 551 563 579 596 600 748 758 777 791 808 810 836 843 848 851 872 873 879 907 919 972 973 980 992 1014 1046 1058 1074 1092 1105 1116 1179 1187 1212 1272 1281 1292 1300 1313 1342 1349 1364 1368 1372 1402 1411 1419 2146 2532 2839 2899 2916 2984 2988 2998 3019 3037 3041 3062 3077 3080"}}, "notes": ["Ru(C6H6)(chd)* is taken as it lands from the gas, with no full bond from its Ru to the slab. A form with one may be much lower, and may be the one in which it lands on another face.", "Whatever has over nine atoms other than H is in a wider cell than the rest. Each energy is taken against its own cell's clean slab.", "In RPBE the reactant lies above the free molecule at this structure, so that method's rates here mean little."], "run_times": ["a search for a fragment's poses with the learned potential PET-MAD (139 atoms): 1,033 s on 16 vCPUs (AMD EPYC).", "a search for a step's saddles with the learned potential PET-MAD (139 atoms): 4,268 s on 16 vCPUs (Intel Xeon).", "rev-vdW-DF2 search for a saddle and its ends in our DFT code, with the learned potential PET-MAD choosing the steps (139 atoms): 14,827 s on 16 vCPUs (AMD EPYC).", "rev-vdW-DF2 relaxation of a slab in our DFT code (112 atoms): 59 s on 16 vCPUs (Intel Xeon).", "rev-vdW-DF2 single point on a slab in our DFT code, with a search for lower electronic states, 2 runs (112 atoms): 66 to 574 s each on 16 vCPUs (AMD EPYC, Intel Xeon).", "r²SCAN+rVV10 single point on a slab in our DFT code, with a search for lower electronic states, 2 runs (112 to 139 atoms): 235 to 252 s each on 16 vCPUs (AMD EPYC).", "optB88-vdW single point on a slab in our DFT code, with a search for lower electronic states, 2 runs (112 to 139 atoms): 99 to 145 s each on 16 vCPUs (AMD EPYC, Intel Xeon).", "RPBE single point on a slab in our DFT code, with a search for lower electronic states, 2 runs (112 to 139 atoms): 84 to 147 s each on 16 vCPUs (Intel Xeon).", "searches for saddles and their ends with a learned potential, and not DFT (139 atoms): 39 s on one shared H100.", "rev-vdW-DF2 relaxation of a held top in our DFT code, with the learned potential PET-MAD choosing the steps (139 atoms): 478 s on 16 vCPUs (Intel Xeon).", "rev-vdW-DF2 single point on a slab in our DFT code, with a search for lower electronic states (139 atoms): 230 s on 32 vCPUs (AMD EPYC).", "rev-vdW-DF2 force constants of an adsorbate by finite differences in our DFT code, 5 runs (139 atoms): 2,153 to 6,665 s each on 16 vCPUs (AMD EPYC, Intel Xeon)."]}